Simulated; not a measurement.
{"material": "amorphous SiO₂/largely crystalline HfO₂ with an oxide layer of 75% Ca and 25% Sn", "family": "dipole layers between amorphous silica and largely crystalline hafnia", "design": {"dopant": "Sn", "codopant": "Ca", "share": 75}, "added_cations_1e14_per_cm2": {"Ca": 5.44, "Sn": 1.81}, "method": "Learned potentials made this structure. NEP89 quenched the two films, and PET-MAD relaxed them, and then, with every mass set to 25 u, melted the middle of the stack at 5000 K, held it at 3200 K for 4.5 ps, cooled it to 1400 K in 9 ps and then to 100 K, and relaxed it. r²SCAN at 500 eV (PAW, Γ point, dipole correction) then relaxed it for up to 12 steps, towards 0.12 eV/Å. Atoms tagged 0 stayed where the potentials put them, and those tagged 2 moved as one body. The undoped stacks' and crystalline oxides' values were calculated beforehand in the DFT code, with the same PAW files. A threshold shift is the vacuum step of a blank, which is the same stack with a layer of HfO₂, less this stack's.", "check_against_measurements": "This method missed its check: for six elements, differences between mean shifts were 0.32 V off, where 0.25 was allowed and predicting no change gives 0.44. That supports a large change's direction, and not its size. The other quantities are unchecked. No measured shift was compared for Ca. No measured shift was compared for Sn.", "limits": "There is no silicon channel, gate metal or fixed charge, and the layer was put at the interface by hand. The potentials have no explicit long-range electrostatics. PET-MAD's energies favour large dipoles more than r²SCAN's do, so it probably exaggerates differences between layers. The slab's free faces can set its gap. The melt's height is fixed by an assumed volume for each oxide, which the added thickness mostly repeats.", "note": "This is one small glass. Its step scatters from glass to glass by 0.6 to 1.2 V, depending on the layer, so only the mean of many is a prediction. A state's shares are as the DFT code divides it among the atoms, and another division would give other shares.", "zero_of_the_shifts": "The blank only adds HfO₂ to HfO₂, which should shift nothing, yet its vacuum step lies 0.26 ± 0.05 V from that of the stack with no layer, for an unknown cause. So the zero of these shifts is unsure by about that much, and those from the blank were mostly more negative than the measured ones.", "threshold_shift_of_all_cells_V": {"mean": -0.666, "standard_error": 0.08, "cells": 123, "mean_from_the_stack_with_no_layer": -0.394}, "r2SCAN": {"vacuum_step_hafnia_less_silica_eV": -0.643, "slab_gap_eV": 3.195, "highest_filled_state_shares": {"O": 0.95, "Si": 0.01, "Hf": 0.0, "Ca": 0.02, "Sn": 0.02}, "lowest_empty_state_shares": {"O": 0.58, "Si": 0.05, "Hf": 0.06, "Ca": 0.13, "Sn": 0.18}, "threshold_shift_V": -0.772, "largest_force_left_eV_per_angstrom": 0.117, "dopants": {"Ca": {"effective_coordination_number": 4.43, "oxygen_bond_angstrom": 2.326, "share_of_its_oxygens_on_Si": 0.46, "share_of_its_oxygens_on_Hf": 0.71}, "Sn": {"effective_coordination_number": 5.37, "oxygen_bond_angstrom": 2.057, "share_of_its_oxygens_on_Si": 0.22, "share_of_its_oxygens_on_Hf": 0.67}}, "Si_O_Si_bridges": 42, "oxygens_on_one_Si": 12, "O_O_bonds": 0}, "structure_from_the_learned_potentials": {"cell_angstrom": [10.5, 10.5, 29.0], "elements": "O O O O O Si Si O Si Si Si O Si Si O O O Si O Si Si O O Si Si Si O O O O O Si O O O O O O O O Si O O O Si O O O O O O O O Si O O O Si Si O Si Si Si O Si O Si O O O O O Hf O O O Hf O Hf O O O O O O O Hf O O O Hf Hf O O O O Hf O O O O O O Hf Hf O Hf O Hf O O Hf O O Hf Hf O O Hf O Hf O Hf O Hf O Hf O O Hf O Hf O O Hf O O O O O O O Hf Hf Ca O O O O O O O Ca O Sn Ca O O Ca Sn Ca Ca", "tags": "101011000000111100101101001100010011001110100001010111001011010010110110211222221212112212212221212111111112222111222112211211122212121221211211111111111111111111", "positions_angstrom": [[6.071, 7.101, 13.474], [6.463, 9.793, 5.347], [10.412, 3.374, 14.524], [7.145, 3.904, 5.728], [7.234, 4.339, 11.978], [10.317, 0.826, 9.252], [5.062, 9.721, 6.185], [4.737, 3.018, 6.271], [2.286, 0.317, 6.265], [1.471, 7.931, 7.534], [6.609, 5.971, 8.62], [3.157, 4.156, 8.001], [0.865, 4.612, 14.779], [7.538, 6.562, 13.862], [1.123, 8.09, 9.094], [1.211, 5.624, 13.467], [5.326, 6.929, 8.246], [5.747, 4.28, 6.463], [1.073, 7.339, 18.947], [3.699, 2.698, 7.461], [1.841, 9.185, 10.03], [5.053, 3.136, 11.083], [3.79, 0.089, 5.629], [6.351, 3.022, 12.103], [8.681, 3.822, 6.296], [6.807, 9.943, 8.615], [1.281, 0.165, 9.573], [3.434, 9.068, 9.813], [4.597, 8.189, 6.076], [6.177, 4.528, 8.014], [0.676, 4.201, 8.64], [4.14, 2.087, 10.221], [8.748, 3.639, 7.916], [8.982, 10.395, 5.408], [8.152, 7.732, 14.792], [6.908, 6.109, 10.186], [1.889, 9.407, 6.977], [8.011, 6.479, 7.9], [10.01, 2.311, 9.828], [9.421, 10.497, 10.373], [2.176, 4.216, 9.352], [4.516, 2.015, 8.68], [7.397, 1.87, 11.688], [9.978, 0.842, 7.624], [9.97, 1.032, 6.008], [5.452, 10.163, 7.724], [8.366, 7.775, 5.585], [2.642, 2.784, 10.263], [2.732, 6.909, 7.282], [1.412, 8.694, 11.51], [0.962, 0.732, 5.401], [4.811, 8.901, 12.096], [4.466, 0.642, 10.876], [4.637, 7.644, 13.092], [9.45, 2.54, 5.649], [2.49, 1.681, 7.138], [8.405, 6.544, 12.356], [7.912, 9.303, 5.926], [4.75, 9.541, 10.636], [6.117, 9.102, 9.858], [9.066, 6.73, 6.64], [7.999, 5.448, 11.178], [4.341, 6.862, 6.936], [4.889, 5.607, 6.031], [7.893, 0.493, 10.989], [9.337, 5.275, 5.958], [9.739, 3.772, 9.182], [7.735, 9.866, 12.082], [0.046, 7.358, 6.97], [2.319, 5.293, 10.479], [9.215, 4.836, 10.306], [7.828, 9.237, 7.56], [9.59, 9.4, 22.113], [3.948, 7.856, 17.718], [9.321, 4.126, 17.972], [0.203, 0.65, 21.833], [6.922, 7.649, 23.204], [5.77, 2.4, 23.643], [4.331, 2.398, 22.123], [2.962, 9.391, 23.585], [3.722, 6.515, 12.38], [0.518, 5.9, 23.649], [6.841, 6.015, 19.274], [5.771, 5.903, 23.643], [4.24, 2.377, 20.039], [7.057, 0.918, 17.541], [6.922, 4.15, 23.209], [2.961, 5.894, 23.597], [9.172, 7.54, 17.71], [0.204, 4.148, 21.836], [9.588, 2.4, 22.116], [1.945, 7.413, 13.002], [2.925, 0.648, 21.638], [5.451, 4.148, 21.827], [2.962, 2.39, 23.602], [5.148, 2.393, 15.872], [9.589, 5.9, 22.112], [1.721, 2.21, 19.712], [0.519, 2.397, 23.653], [9.369, 5.88, 19.911], [1.141, 8.482, 16.558], [2.45, 0.844, 15.088], [9.485, 9.706, 16.195], [10.076, 7.858, 15.521], [8.028, 7.605, 19.542], [1.294, 4.499, 18.651], [3.043, 2.402, 16.07], [5.452, 7.646, 21.818], [4.333, 5.896, 22.122], [2.928, 7.636, 21.637], [8.209, 2.404, 23.581], [2.983, 7.834, 19.378], [4.953, 5.605, 15.559], [1.199, 2.226, 16.919], [1.67, 7.645, 23.222], [1.669, 4.145, 23.229], [8.178, 4.15, 21.624], [3.926, 3.698, 17.822], [3.116, 0.67, 19.525], [8.178, 0.654, 21.624], [6.919, 0.65, 23.206], [3.769, 5.893, 19.843], [0.171, 2.622, 18.538], [8.21, 9.4, 23.574], [7.844, 4.201, 19.352], [9.252, 2.477, 20.033], [8.029, 0.671, 19.363], [2.926, 4.138, 21.645], [0.52, 9.398, 23.65], [4.335, 9.396, 22.115], [6.811, 2.418, 19.563], [1.671, 0.646, 23.224], [3.474, 8.173, 14.165], [0.206, 7.65, 21.828], [10.482, 5.873, 18.111], [5.771, 9.4, 23.636], [8.21, 5.904, 23.576], [7.146, 9.255, 18.913], [8.18, 7.648, 21.621], [9.775, 0.733, 18.274], [0.309, 8.311, 13.781], [5.449, 0.65, 21.821], [2.988, 3.978, 19.554], [0.047, 9.289, 18.142], [3.109, 9.397, 16.196], [6.671, 3.995, 17.434], [2.392, 4.004, 15.017], [5.656, 3.121, 13.53], [4.099, 9.448, 20.059], [0.284, 5.774, 15.939], [7.671, 5.135, 14.563], [1.844, 9.809, 18.806], [0.172, 1.247, 15.21], [9.47, 9.261, 19.958], [6.098, 4.102, 15.288], [7.318, 9.444, 16.58], [3.95, 0.959, 17.688], [7.311, 0.728, 9.434], [3.124, 4.362, 12.363], [5.591, 2.286, 17.884], [9.479, 8.644, 11.926], [5.037, 5.853, 17.711]]}, "structure_after_r2SCAN": {"cell_angstrom": [10.5, 10.5, 29.0], "elements": "O O O O O Si Si O Si Si Si O Si Si O O O Si O Si Si O O Si Si Si O O O O O Si O O O O O O O O Si O O O Si O O O O O O O O Si O O O Si Si O Si Si Si O Si O Si O O O O O Hf O O O Hf O Hf O O O O O O O Hf O O O Hf Hf O O O O Hf O O O O O O Hf Hf O Hf O Hf O O Hf O O Hf Hf O O Hf O Hf O Hf O Hf O Hf O O Hf O Hf O O Hf O O O O O O O Hf Hf Ca O O O O O O O Ca O Sn Ca O O Ca Sn Ca Ca", "tags": "101011000000111100101101001100010011001110100001010111001011010010110110211222221212112212212221212111111112222111222112211211122212121221211211111111111111111111", "positions_angstrom": [[6.131, 7.088, 13.473], [6.463, 9.793, 5.347], [10.547, 3.278, 14.496], [7.145, 3.904, 5.728], [7.204, 4.348, 11.942], [10.336, 0.817, 9.248], [5.062, 9.721, 6.185], [4.737, 3.018, 6.271], [2.286, 0.317, 6.265], [1.471, 7.931, 7.534], [6.609, 5.971, 8.62], [3.157, 4.156, 8.001], [1.004, 4.508, 14.79], [7.589, 6.522, 13.861], [1.128, 8.094, 9.092], [1.349, 5.529, 13.486], [5.326, 6.929, 8.246], [5.747, 4.28, 6.463], [1.204, 7.247, 18.969], [3.699, 2.698, 7.461], [1.847, 9.176, 10.043], [5.069, 3.093, 11.093], [3.79, 0.089, 5.629], [6.381, 2.999, 12.101], [8.681, 3.822, 6.296], [6.807, 9.943, 8.615], [1.301, 0.162, 9.576], [3.44, 9.044, 9.83], [4.597, 8.189, 6.076], [6.177, 4.528, 8.014], [0.676, 4.201, 8.64], [4.144, 2.068, 10.221], [8.748, 3.639, 7.916], [8.982, 10.395, 5.408], [8.239, 7.676, 14.783], [6.922, 6.125, 10.178], [1.889, 9.407, 6.977], [8.011, 6.479, 7.9], [10.026, 2.301, 9.822], [9.431, 10.485, 10.352], [2.177, 4.209, 9.36], [4.516, 2.015, 8.68], [7.466, 1.876, 11.681], [9.978, 0.842, 7.624], [9.97, 1.032, 6.008], [5.452, 10.163, 7.724], [8.366, 7.775, 5.585], [2.653, 2.773, 10.252], [2.732, 6.909, 7.282], [1.412, 8.687, 11.522], [0.962, 0.732, 5.401], [4.849, 8.889, 12.1], [4.469, 0.623, 10.868], [4.689, 7.609, 13.074], [9.45, 2.54, 5.649], [2.49, 1.681, 7.138], [8.439, 6.52, 12.345], [7.912, 9.303, 5.926], [4.764, 9.523, 10.641], [6.122, 9.092, 9.843], [9.066, 6.73, 6.64], [8.004, 5.444, 11.168], [4.341, 6.862, 6.936], [4.889, 5.607, 6.031], [7.915, 0.489, 10.964], [9.337, 5.275, 5.958], [9.745, 3.762, 9.18], [7.728, 9.845, 12.028], [0.046, 7.358, 6.97], [2.306, 5.278, 10.498], [9.215, 4.815, 10.302], [7.828, 9.237, 7.56], [9.717, 9.277, 22.131], [4.074, 7.731, 17.742], [9.47, 4.009, 18.001], [0.33, 0.527, 21.852], [7.049, 7.526, 23.222], [5.897, 2.277, 23.661], [4.458, 2.275, 22.142], [3.089, 9.268, 23.604], [3.8, 6.481, 12.335], [0.645, 5.777, 23.667], [6.996, 5.904, 19.289], [5.898, 5.78, 23.661], [4.389, 2.251, 20.048], [7.221, 0.824, 17.569], [7.05, 4.027, 23.227], [3.088, 5.772, 23.615], [9.312, 7.396, 17.72], [0.331, 4.025, 21.855], [9.714, 2.277, 22.134], [1.995, 7.34, 12.973], [3.052, 0.525, 21.656], [5.578, 4.025, 21.846], [3.089, 2.267, 23.62], [5.306, 2.294, 15.879], [9.716, 5.777, 22.13], [1.877, 2.087, 19.725], [0.646, 2.274, 23.671], [9.514, 5.765, 19.933], [1.255, 8.336, 16.552], [2.583, 0.732, 15.107], [9.603, 9.57, 16.238], [10.171, 7.718, 15.563], [8.179, 7.49, 19.561], [1.438, 4.389, 18.699], [3.189, 2.284, 16.081], [5.579, 7.523, 21.836], [4.46, 5.773, 22.141], [3.055, 7.513, 21.656], [8.336, 2.281, 23.599], [3.118, 7.712, 19.4], [5.102, 5.559, 15.58], [1.343, 2.145, 16.93], [1.798, 7.522, 23.241], [1.796, 4.022, 23.247], [8.305, 4.027, 21.642], [4.061, 3.581, 17.834], [3.269, 0.549, 19.536], [8.305, 0.531, 21.642], [7.046, 0.528, 23.225], [3.91, 5.776, 19.855], [0.327, 2.51, 18.57], [8.336, 9.278, 23.592], [7.991, 4.086, 19.377], [9.395, 2.36, 20.047], [8.191, 0.566, 19.377], [3.053, 4.015, 21.663], [0.646, 9.275, 23.668], [4.462, 9.273, 22.133], [6.959, 2.312, 19.576], [1.798, 0.523, 23.243], [3.515, 8.104, 14.147], [0.333, 7.528, 21.847], [10.627, 5.749, 18.144], [5.898, 9.277, 23.655], [8.337, 5.781, 23.594], [7.314, 9.141, 18.905], [8.307, 7.525, 21.64], [9.938, 0.623, 18.295], [0.368, 8.182, 13.796], [5.576, 0.527, 21.84], [3.134, 3.857, 19.574], [0.196, 9.17, 18.154], [3.217, 9.272, 16.241], [6.81, 3.897, 17.444], [2.53, 3.88, 15.011], [5.71, 3.086, 13.536], [4.228, 9.324, 20.074], [0.427, 5.641, 15.958], [7.746, 5.079, 14.526], [2.018, 9.709, 18.733], [0.308, 1.166, 15.241], [9.618, 9.147, 19.972], [6.202, 4.03, 15.312], [7.416, 9.36, 16.605], [4.107, 0.85, 17.695], [7.306, 0.735, 9.425], [3.202, 4.326, 12.368], [5.74, 2.181, 17.893], [9.495, 8.63, 11.995], [5.183, 5.753, 17.743]]}, "run_times": ["melt and quench of 2 cells with the learned potential PET-MAD, 64 runs (162 atoms): 1,901 to 6,134 s each on 4 vCPUs (AMD EPYC, Intel Xeon).", "r²SCAN relaxation, 128 runs (162 atoms): 123 to 1,045 s each on 16 vCPUs (AMD EPYC, Intel Xeon).", "HSE06 single point, 4 runs (162 atoms): 644 to 1,051 s each on 16 vCPUs (Intel Xeon)."]}